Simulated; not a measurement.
{"formula": "SrYCuS3", "space_group": "Cmcm", "property": "effective masses", "method": {"name": "r²SCAN without spin–orbit coupling or phonons, as the bare bands' conductivity masses, averaged over each edge's carriers at 300 K", "program": "The DFT code and BoltzTraP2 26.3.1", "known_error": "In our tests against HSE06 with spin–orbit coupling, r²SCAN's mean masses were 8% off for the electrons of 12 semiconductors and 13% off for the holes of nine, which were mostly too light."}, "notes": ["A carrier's mass is the harmonic mean over directions.", "The distance to the next band is the least at one k-point, among the states within 0.1 eV of the edge.", "Coordinates of k are in the reciprocal axes of the conventional cell.", "The remaining notes are on the crystal's structure and ground state.", "r²SCAN puts Cu's and Ag's filled d levels too high, so such a compound's gap is typically 0.6 to 1.1 eV too narrow, and can close."], "structure": {"cell": {"a": 3.935, "b": 13.002, "c": 10.223}, "sites": [["Sr", "4c", 0, 0.2515, 0.25], ["Y", "4a", 0, 0, 0], ["Cu", "4c", 0, 0.5276, 0.25], ["S", "4c", 0, 0.9245, 0.25], ["S", "8f", 0, 0.3638, 0.5701]], "relaxed_in": "r²SCAN", "starting_structure": "a calculated one from the Alexandria database"}, "values": {"electron_mass_mₑ": 0.66, "electron_masses_by_direction_mₑ": {"along a": 0.39, "along b": 0.93, "along c": 1.1}, "electron_density_of_states_mass_mₑ": 0.72, "effective_density_of_conduction_states_at_300_K_per_cm3": 1.5e+19, "conduction_bottom_at": "zone-boundary point k = (0, 1, 0)", "distance_to_the_next_conduction_band_eV": 0.44, "hole_mass_mₑ": 1.1, "hole_masses_by_direction_mₑ": {"along a": 0.65, "along c": 1.4, "along b": 2.5}, "hole_density_of_states_mass_mₑ": 1.3, "effective_density_of_valence_states_at_300_K_per_cm3": 3.8e+19, "valence_top_at": "Γ", "distance_to_the_next_valence_band_eV": 0.01}, "ground_state": {"method": "r²SCAN", "program": "dft", "energy_above_hull_meV_per_atom": 0, "magnetic_order": "none"}, "run_times": {"this_property": ["r²SCAN single point with band energies, 2 runs (12 atoms, 48 k-points): 11 s (bands at 12 k-points) and 14 s (bands at 50 k-points) on 4 vCPUs (AMD EPYC).", "r²SCAN single point with band energies, 4 runs (12 atoms, 48 k-points): from 10 s (bands at 247 k-points) to 18 s (bands at 320 k-points) on 16 vCPUs (AMD EPYC), summing to 50 s.", "BoltzTraP2, band interpolation and Boltzmann transport (12 atoms, 6 bands, 403 irreducible k-points): 14 s on 4 vCPUs (Intel Xeon).", "Together these used 16 vCPU-minutes."]}}